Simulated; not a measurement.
{"material": "amorphous SiO₂/largely crystalline HfO₂ with an oxide layer of 75% Ge and 25% Ba", "family": "dipole layers between amorphous silica and largely crystalline hafnia", "design": {"dopant": "Ba", "codopant": "Ge", "share": 75}, "added_cations_1e14_per_cm2": {"Ba": 1.81, "Ge": 5.44}, "method": "Learned potentials made this structure. NEP89 quenched the two films, and PET-MAD relaxed them, and then, with every mass set to 25 u, melted the middle of the stack at 5000 K, held it at 3200 K for 4.5 ps, cooled it to 1400 K in 9 ps and then to 100 K, and relaxed it. r²SCAN at 500 eV (PAW, Γ point, dipole correction) then relaxed it for up to 12 steps, towards 0.12 eV/Å. Atoms tagged 0 stayed where the potentials put them, and those tagged 2 moved as one body. The undoped stacks' and crystalline oxides' values were calculated beforehand in the DFT code, with the same PAW files. A threshold shift is the vacuum step of a blank, which is the same stack with a layer of HfO₂, less this stack's.", "check_against_measurements": "This method missed its check: for six elements, differences between mean shifts were 0.32 V off, where 0.25 was allowed and predicting no change gives 0.44. That supports a large change's direction, and not its size. The other quantities are unchecked. No measured shift was compared for Ba. No measured shift was compared for Ge.", "limits": "There is no silicon channel, gate metal or fixed charge, and the layer was put at the interface by hand. The potentials have no explicit long-range electrostatics. PET-MAD's energies favour large dipoles more than r²SCAN's do, so it probably exaggerates differences between layers. The slab's free faces can set its gap. The melt's height is fixed by an assumed volume for each oxide, which the added thickness mostly repeats.", "note": "This is one small glass. Its step scatters from glass to glass by 0.6 to 1.2 V, depending on the layer, so only the mean of many is a prediction. A state's shares are as the DFT code divides it among the atoms, and another division would give other shares.", "zero_of_the_shifts": "The blank only adds HfO₂ to HfO₂, which should shift nothing, yet its vacuum step lies 0.26 ± 0.05 V from that of the stack with no layer, for an unknown cause. So the zero of these shifts is unsure by about that much, and those from the blank were mostly more negative than the measured ones.", "threshold_shift_of_all_cells_V": {"mean": -0.513, "standard_error": 0.077, "cells": 126, "mean_from_the_stack_with_no_layer": -0.243}, "r2SCAN": {"vacuum_step_hafnia_less_silica_eV": -0.613, "slab_gap_eV": 3.091, "highest_filled_state_shares": {"O": 0.96, "Si": 0.0, "Hf": 0.04, "Ge": 0.0, "Ba": 0.0}, "lowest_empty_state_shares": {"O": 0.51, "Si": 0.0, "Hf": 0.15, "Ge": 0.34, "Ba": 0.0}, "threshold_shift_V": -0.532, "largest_force_left_eV_per_angstrom": 0.089, "dopants": {"Ba": {"effective_coordination_number": 6.58, "oxygen_bond_angstrom": 2.777, "share_of_its_oxygens_on_Si": 0.44, "share_of_its_oxygens_on_Hf": 0.44}, "Ge": {"effective_coordination_number": 3.79, "oxygen_bond_angstrom": 1.749, "share_of_its_oxygens_on_Si": 0.35, "share_of_its_oxygens_on_Hf": 0.45}}, "Si_O_Si_bridges": 42, "oxygens_on_one_Si": 12, "O_O_bonds": 0}, "structure_from_the_learned_potentials": {"cell_angstrom": [10.5, 10.5, 29.0], "elements": "O O O O O O O O O Si O O Si Si O Si Si Si O O O O O O O Si O O O O O Si O O O O O O O O O O Si Si Si O Si O O O Si O O O Si Si O O Si Si Si O Si O Si Si O O Si O Si Si O Hf O O Hf Hf Hf O O Hf Hf O O O O Hf O O O O Hf Hf Hf Hf Hf O O O O Hf Hf O O O Hf O Hf O O O Hf Hf O O Hf O O Hf O Hf O O O Hf Hf O O O O O O Hf O O O O O O O O O O O O O Ge Ge O O Ge O O O O O Ba Ge Ge Ba O Ge O O O", "tags": "0110111011010100010100100010011100100001110011011111110100010000010011112111221212211112112211111122211222221222112122222212122111112212221211111111111111111111111111", "positions_angstrom": [[2.528, 2.356, 7.724], [3.085, 8.345, 10.762], [9.454, 0.577, 10.634], [9.384, 2.866, 5.451], [2.708, 2.541, 12.408], [2.792, 4.243, 10.396], [7.904, 8.967, 15.268], [5.701, 1.542, 8.11], [3.986, 1.913, 10.172], [1.8, 8.082, 9.814], [9.777, 0.232, 5.721], [0.847, 6.948, 10.498], [1.121, 2.605, 8.498], [9.367, 1.076, 12.203], [4.651, 5.591, 5.182], [5.046, 5.304, 8.336], [5.757, 1.38, 6.497], [9.933, 9.773, 9.77], [10.267, 6.33, 7.537], [5.761, 3.027, 12.987], [6.161, 8.542, 7.839], [0.676, 4.146, 8.342], [8.966, 1.752, 18.783], [8.3, 8.687, 6.17], [2.06, 7.514, 8.322], [2.782, 2.344, 6.106], [4.34, 10.013, 12.561], [6.246, 7.569, 5.396], [6.214, 5.723, 7.304], [9.419, 8.576, 10.782], [1.046, 9.525, 9.725], [10.171, 7.35, 11.557], [2.756, 3.814, 5.418], [6.211, 10.37, 6.022], [6.514, 2.143, 10.543], [10.495, 1.789, 7.657], [9.468, 9.701, 8.176], [2.093, 6.323, 6.012], [4.251, 1.66, 5.884], [5.586, 8.893, 10.391], [1.332, 2.085, 10.013], [7.248, 6.88, 9.883], [6.706, 8.83, 6.342], [8.045, 3.649, 6.038], [4.442, 8.757, 11.539], [5.529, 0.736, 14.642], [3.29, 5.213, 6.0], [0.235, 6.407, 15.491], [8.993, 10.342, 13.204], [4.833, 6.627, 9.261], [4.309, 10.251, 14.18], [5.457, 3.997, 9.187], [7.265, 2.953, 15.3], [8.924, 6.355, 11.916], [1.117, 7.121, 7.051], [6.951, 2.986, 11.836], [1.428, 1.684, 5.457], [7.371, 4.934, 5.21], [9.78, 4.975, 8.303], [2.662, 2.713, 10.742], [6.162, 5.963, 5.699], [6.855, 2.518, 6.061], [9.676, 9.382, 6.605], [8.59, 4.231, 7.478], [10.389, 1.69, 6.025], [6.013, 7.779, 9.282], [3.717, 4.89, 7.53], [0.492, 8.458, 6.36], [8.026, 5.726, 10.721], [9.138, 5.082, 9.764], [5.347, 2.379, 9.439], [9.157, 9.888, 14.788], [3.58, 9.188, 23.818], [0.06, 4.536, 18.086], [8.438, 8.347, 19.546], [9.49, 6.424, 17.787], [1.831, 2.787, 23.388], [1.832, 8.036, 23.386], [1.27, 0.257, 15.893], [7.083, 6.747, 23.755], [0.211, 0.336, 20.148], [3.58, 5.372, 22.288], [5.331, 8.035, 23.387], [2.267, 8.87, 16.607], [6.697, 2.848, 20.232], [1.918, 0.639, 17.814], [8.262, 2.268, 12.376], [0.084, 0.122, 22.287], [3.881, 7.735, 19.124], [0.138, 9.228, 15.046], [0.079, 3.937, 23.812], [5.33, 9.502, 21.998], [1.818, 1.537, 19.624], [5.529, 1.226, 19.547], [6.402, 9.176, 16.755], [0.57, 7.8, 17.061], [8.263, 1.983, 16.806], [6.984, 5.768, 20.157], [0.082, 6.748, 23.754], [3.582, 1.497, 23.76], [1.832, 4.251, 21.996], [5.31, 6.288, 19.193], [3.124, 9.428, 18.366], [8.833, 9.506, 21.994], [1.833, 1.525, 21.806], [8.834, 6.777, 21.8], [8.831, 2.785, 23.381], [0.082, 9.189, 23.812], [9.019, 10.121, 19.074], [7.078, 3.936, 23.808], [5.328, 1.523, 21.8], [7.082, 1.496, 23.751], [8.785, 6.487, 19.699], [2.081, 6.59, 19.676], [5.331, 6.774, 21.803], [1.403, 8.331, 19.009], [5.329, 2.786, 23.382], [8.83, 4.254, 21.993], [8.837, 1.526, 21.798], [0.08, 5.371, 22.286], [1.834, 6.773, 21.803], [7.081, 0.12, 22.286], [1.202, 4.59, 13.428], [3.581, 3.938, 23.814], [4.972, 10.156, 17.866], [7.08, 5.371, 22.286], [3.581, 0.12, 22.292], [0.206, 5.777, 20.155], [6.298, 2.2, 17.71], [3.545, 0.273, 20.073], [8.928, 4.259, 19.334], [5.254, 4.924, 17.761], [1.834, 9.5, 21.994], [8.832, 8.038, 23.383], [7.104, 0.159, 20.157], [3.581, 6.746, 23.758], [0.081, 1.496, 23.758], [5.329, 4.252, 21.992], [6.324, 7.49, 17.696], [7.082, 9.187, 23.811], [3.938, 2.486, 18.749], [2.865, 0.122, 14.678], [9.479, 3.582, 16.722], [10.126, 9.48, 17.548], [9.425, 0.822, 15.601], [1.579, 5.933, 17.835], [7.096, 4.586, 11.44], [1.346, 2.794, 13.546], [1.167, 6.253, 14.065], [0.478, 7.436, 12.953], [4.448, 3.096, 15.734], [4.554, 7.24, 14.288], [5.624, 6.03, 14.719], [1.355, 2.189, 15.153], [2.886, 6.67, 14.195], [3.669, 5.418, 20.148], [0.216, 1.806, 12.653], [4.125, 5.043, 12.14], [5.724, 2.49, 14.69], [4.871, 3.264, 17.48], [7.954, 5.746, 15.658], [4.862, 7.529, 12.529], [8.378, 2.778, 20.083], [4.853, 8.859, 15.0], [1.104, 3.232, 19.109], [7.668, 10.488, 17.485]]}, "structure_after_r2SCAN": {"cell_angstrom": [10.5, 10.5, 29.0], "elements": "O O O O O O O O O Si O O Si Si O Si Si Si O O O O O O O Si O O O O O Si O O O O O O O O O O Si Si Si O Si O O O Si O O O Si Si O O Si Si Si O Si O Si Si O O Si O Si Si O Hf O O Hf Hf Hf O O Hf Hf O O O O Hf O O O O Hf Hf Hf Hf Hf O O O O Hf Hf O O O Hf O Hf O O O Hf Hf O O Hf O O Hf O Hf O O O Hf Hf O O O O O O Hf O O O O O O O O O O O O O Ge Ge O O Ge O O O O O Ba Ge Ge Ba O Ge O O O", "tags": "0110111011010100010100100010011100100001110011011111110100010000010011112111221212211112112211111122211222221222112122222212122111112212221211111111111111111111111111", "positions_angstrom": [[2.528, 2.356, 7.724], [3.132, 8.494, 10.698], [9.597, 0.801, 10.493], [9.384, 2.866, 5.451], [2.822, 2.791, 12.339], [2.944, 4.362, 10.254], [8.119, 9.394, 15.073], [5.701, 1.542, 8.11], [4.041, 1.958, 10.157], [1.832, 8.188, 9.782], [9.777, 0.232, 5.721], [0.868, 7.112, 10.54], [1.121, 2.605, 8.498], [9.523, 1.343, 12.052], [4.651, 5.591, 5.182], [5.046, 5.304, 8.336], [5.757, 1.38, 6.497], [9.985, 9.911, 9.726], [10.267, 6.33, 7.537], [5.754, 3.173, 12.813], [6.161, 8.542, 7.839], [0.676, 4.146, 8.342], [9.262, 2.426, 18.408], [8.3, 8.687, 6.17], [2.06, 7.514, 8.322], [2.782, 2.344, 6.106], [4.423, 10.269, 12.408], [6.246, 7.569, 5.396], [6.214, 5.723, 7.304], [9.436, 8.771, 10.766], [1.09, 9.63, 9.64], [10.166, 7.551, 11.554], [2.756, 3.814, 5.418], [6.211, 10.37, 6.022], [6.6, 2.192, 10.479], [10.495, 1.789, 7.657], [9.468, 9.701, 8.176], [2.093, 6.323, 6.012], [4.251, 1.66, 5.884], [5.621, 9.019, 10.284], [1.416, 2.19, 10.022], [7.309, 6.984, 9.844], [6.706, 8.83, 6.342], [8.045, 3.649, 6.038], [4.495, 8.966, 11.446], [5.624, 1.036, 14.562], [3.29, 5.213, 6.0], [0.485, 6.604, 15.471], [9.296, 10.549, 12.999], [4.876, 6.629, 9.286], [4.378, 10.584, 14.019], [5.519, 4.006, 9.144], [7.414, 3.308, 14.944], [8.947, 6.514, 11.877], [1.117, 7.121, 7.051], [6.998, 3.102, 11.737], [1.428, 1.684, 5.457], [7.371, 4.934, 5.21], [9.78, 4.975, 8.303], [2.768, 2.857, 10.677], [6.162, 5.963, 5.699], [6.855, 2.518, 6.061], [9.676, 9.382, 6.605], [8.59, 4.231, 7.478], [10.389, 1.69, 6.025], [6.028, 7.815, 9.276], [3.717, 4.89, 7.53], [0.492, 8.458, 6.36], [8.079, 5.84, 10.69], [9.186, 5.145, 9.768], [5.398, 2.404, 9.423], [9.419, 10.244, 14.603], [3.961, 9.951, 23.507], [0.349, 5.244, 17.513], [8.802, 9.04, 19.182], [9.79, 7.138, 17.5], [2.212, 3.55, 23.077], [2.213, 8.799, 23.074], [1.438, 0.782, 15.802], [7.464, 7.51, 23.443], [0.585, 1.129, 19.843], [3.961, 6.135, 21.976], [5.712, 8.798, 23.075], [2.574, 9.498, 16.428], [7.047, 3.567, 19.85], [2.29, 1.329, 17.573], [8.321, 2.418, 12.282], [0.466, 0.885, 21.976], [4.199, 8.402, 18.877], [0.359, 9.538, 14.969], [0.46, 4.701, 23.5], [5.711, 10.265, 21.687], [2.205, 2.364, 19.297], [5.871, 1.883, 19.266], [6.635, 9.822, 16.509], [0.871, 8.425, 16.824], [8.527, 2.523, 16.435], [7.356, 6.471, 19.849], [0.463, 7.511, 23.443], [3.964, 2.261, 23.449], [2.213, 5.014, 21.685], [5.645, 6.964, 18.944], [3.405, 10.104, 18.194], [9.214, 10.269, 21.683], [2.214, 2.288, 21.495], [9.216, 7.54, 21.489], [9.212, 3.548, 23.07], [0.463, 9.952, 23.501], [9.403, 10.833, 18.833], [7.459, 4.699, 23.496], [5.709, 2.286, 21.489], [7.463, 2.259, 23.44], [9.165, 7.182, 19.424], [2.413, 7.243, 19.384], [5.712, 7.537, 21.491], [1.675, 8.988, 18.785], [5.71, 3.549, 23.07], [9.212, 5.018, 21.682], [9.218, 2.289, 21.487], [0.462, 6.134, 21.975], [2.215, 7.536, 21.492], [7.462, 0.883, 21.974], [1.393, 4.94, 13.197], [3.962, 4.702, 23.502], [5.261, 10.806, 17.649], [7.461, 6.134, 21.975], [3.962, 0.884, 21.98], [0.557, 6.474, 19.876], [6.57, 2.816, 17.404], [3.892, 0.99, 19.805], [9.308, 4.98, 18.918], [5.634, 5.56, 17.493], [2.215, 10.263, 21.683], [9.214, 8.801, 23.071], [7.469, 0.871, 19.854], [3.962, 7.509, 23.447], [0.463, 2.26, 23.446], [5.71, 5.016, 21.68], [6.592, 8.116, 17.409], [7.463, 9.95, 23.5], [4.236, 3.206, 18.548], [2.954, 0.6, 14.429], [9.618, 4.196, 16.322], [10.582, 10.294, 17.302], [9.682, 1.255, 15.26], [1.932, 6.654, 17.529], [7.132, 4.704, 11.361], [1.453, 3.146, 13.407], [1.276, 6.533, 13.961], [0.406, 7.704, 12.972], [4.622, 3.588, 15.553], [4.629, 7.574, 14.19], [5.639, 6.308, 14.602], [1.503, 2.719, 15.059], [2.935, 7.117, 14.019], [4.023, 6.08, 19.846], [0.291, 2.2, 12.521], [4.179, 5.287, 12.06], [5.822, 2.802, 14.546], [5.164, 3.918, 17.24], [7.957, 6.338, 15.583], [4.968, 7.772, 12.437], [8.723, 3.52, 19.67], [4.939, 9.21, 14.844], [1.399, 3.945, 18.558], [7.979, 11.074, 17.194]]}, "run_times": ["melt and quench of 2 cells with the learned potential PET-MAD, 64 runs (166 atoms): 2,185 to 6,612 s each on 4 vCPUs (AMD EPYC, Intel Xeon).", "r²SCAN relaxation, 128 runs (166 atoms): 106 to 1,053 s each on 16 vCPUs (AMD EPYC, Intel Xeon).", "HSE06 single point, 4 runs (166 atoms): 388 to 528 s each on 16 vCPUs (AMD EPYC)."]}